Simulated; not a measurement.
{"reaction": "MoFCl5 → MoCl5 + F", "what": "Loss of F from pentachlorofluoromolybdenum as a radical, in the gas", "about": "Each species is calculated as one uncharged molecule in vacuum, in its lowest form found, whatever its form in a real solid, liquid or vapour. Molecules are chosen to fill series, and some have never been made.", "series": ["Loss of X from MoCl5X as a radical, in the gas"], "method": {"program": "Our DFT code, in Gaussian basis sets, with all electrons and scalar relativity (X2C).", "structures": "Shapes, conformers and spins were searched with the learned potential OrbMol-v2. The lowest few of each spin were then relaxed in PBE0-D3(BJ), which also gave the harmonic vibrations. That used x2c-TZVPPall on C and H, and the energies' basis on other atoms.", "energies": "Single points on those structures, each with a search for lower electronic states, in x2c-TZVPPall (quadruple zeta from K on) with added diffuse functions, and with no counterpoise correction. Open shells are unrestricted, and so is a singlet where that lowers it. Each species has the spin that is lowest in ωB97M-V, which is the main method. ωB97M(2) is a double hybrid. Its second-order term can fail badly for a partly filled d shell, above all in the first row.", "CCSD(T)": "On restricted Hartree–Fock orbitals, in x2c-TZVPPall, plus MP2's change on going to x2c-QZVPPall with added diffuse functions. Hf to Hg instead have cc-pwCVTZ-PP and cc-pwCVQZ-PP, with core potentials. The valence is correlated, with any shells just under it, and the rest is frozen. It isn't extrapolated to a complete basis.", "ωB97M-V in PySCF": "A repeat in a second code, PySCF, on the same structures, in def2-TZVPPD, which has core potentials beyond Kr and otherwise no relativity.", "thermal_terms": "An ideal gas at 1 bar, of rigid rotors with PBE0-D3(BJ)'s unscaled harmonic vibrations. The entropy of modes under about 100 cm⁻¹ is damped by Grimme's formula. Only one conformer counts, so entropies and free energies of floppy molecules are rough. All the methods share these terms, and the spin–orbit shift.", "charges_and_bond_orders": "Intrinsic charges and spin populations come from our DFT code's own form of intrinsic atomic orbitals, and bond orders are Wiberg–Mayer indices in similar orbitals.", "spin_orbit_coupling": "Its shift is that of self-consistent two-component PBE0, in a triple-zeta basis with spin–orbit core potentials on heavy atoms. A light degenerate radical has its first-order lowering instead, and a free F, Cl or Br atom has its hydride's shift plus that lowering (an atom's from our DFT code's built-in PBE atom)."}, "check_against_measurements": "On 30 measured transition metals' bond enthalpies (nearly all to F, Cl or methyl, and none of them to Zr or Hf), ωB97M-V is off by a mean of 18 kJ/mol (4.8%), and passes the marks that were set beforehand. Its changes between like molecules are 23% off, and 47 of the 49 clear ones have the right sign. The other methods' mean errors are PBE0-D3(BJ) 3.7%, r²SCAN-D4 6.2%, ωB97M(2) 5.3%, CCSD(T) 3.8% on 25. CCSD(T)'s leaves out 1 case with a free Cu atom or opposed spins, withheld by a rule made after this check showed that such values can be far off.", "check_of_the_search": "Of 139 random reactions that were searched again, with 2.5 times the effort and other random starts, 0 of 263 species and 2 of 32 saddles came out over 4 kJ/mol lower. The largest fall in a barrier was 41 kJ/mol (13%). The reaction enthalpies moved by a mean of 0.1 kJ/mol (0.04%). That leaves out 1 whose repeat hadn't ended.", "products_less_reactants": {"enthalpy_at_298_K_kJ_per_mol": {"ωB97M-V": 244.1, "PBE0-D3(BJ)": 263.6, "r²SCAN-D4": 316.7, "ωB97M(2)": 274.4, "CCSD(T)": 259.0, "ωB97M-V in PySCF": 246.9}, "agreement": "The 6 values agree on its sign. They span 73 kJ/mol, or 30% of ωB97M-V's.", "its_parts_kJ_per_mol": {"ωB97M-V electronic energy": 250.1, "spin–orbit shift": -3.5, "PBE0-D3(BJ) zero-point energy": -6.2, "heating to 298 K": 3.6}, "PBE0-D3(BJ)_entropy_at_298_K_J_per_mol_K": 144, "ωB97M-V_Gibbs_energy_at_1_bar_kJ_per_mol": {"298 K": 201, "500 K": 172, "700 K": 142}, "D3(BJ)_dispersion's_part_of_PBE0's_value_kJ_per_mol": 4.9}, "the_broken_bond_in_PBE0-D3(BJ)": {"ligand": "F", "distances_Å": {"Mo–F": 1.845}, "bond_order": 0.76, "relaxed_force_constant_N_per_m": 386, "ligand's_intrinsic_charge_e": -0.4, "ligand's_Bader_charge_e": -0.56, "electronic_energy_to_part_the_unrelaxed_fragments_kJ_per_mol": 351, "their_relaxation_afterwards_kJ_per_mol": {"the rest": -81, "the ligand": 0}}, "ceilings_on_the_rate": {"method": "A rough ceiling, as no path was searched: the equilibrium constant, times the rate at which the two products would rejoin if every collision of hard spheres 5 Å across did so, and at most kT/h. A barrier to rejoining, a change of spin or the need to line up makes the real rate lower, perhaps by powers of ten. It's the forward rate alone, in the high-pressure limit, so a small molecule at a reactor's pressure can be far slower, and a surface far faster. The rates aren't checked against measurements, and an error of 10 kJ/mol changes one 8-fold at 300 °C. The methods share their entropies, whose error can be tenfold too, and isn't in the spread.", "200 °C": {"log10_of_the_rate_per_s": {"ωB97M-V": -9.4, "PBE0-D3(BJ)": -11.6, "r²SCAN-D4": -17.5, "ωB97M(2)": -12.8, "CCSD(T)": -11.1}, "spread_across_methods_in_powers_of_ten": 8.0, "in_ωB97M-V": {"set_by": "the products' parting", "ΔH_kJ_per_mol": 245, "log10_of_the_prefactor_of_exp(−ΔH/RT)_per_s": 17.6}}, "300 °C": {"log10_of_the_rate_per_s": {"ωB97M-V": -4.8, "PBE0-D3(BJ)": -6.5, "r²SCAN-D4": -11.4, "ωB97M(2)": -7.5, "CCSD(T)": -6.1}, "spread_across_methods_in_powers_of_ten": 6.6, "in_ωB97M-V": {"set_by": "the products' parting", "ΔH_kJ_per_mol": 245, "log10_of_the_prefactor_of_exp(−ΔH/RT)_per_s": 17.6}}, "400 °C": {"log10_of_the_rate_per_s": {"ωB97M-V": -1.5, "PBE0-D3(BJ)": -3.0, "r²SCAN-D4": -7.1, "ωB97M(2)": -3.8, "CCSD(T)": -2.6}, "spread_across_methods_in_powers_of_ten": 5.6, "in_ωB97M-V": {"set_by": "the products' parting", "ΔH_kJ_per_mol": 245, "log10_of_the_prefactor_of_exp(−ΔH/RT)_per_s": 17.6}}}, "species": [{"species": "MoFCl5", "name": "pentachlorofluoromolybdenum", "formula": "Cl5FMo", "spin": "singlet", "starts_relaxed": {"by the learned potential": 16, "by DFT, until clearly higher": 3}, "in_PBE0-D3(BJ)": {"bonds_to_the_centre": [{"ligand": "F", "count": 1, "distances_Å": {"Mo–F": 1.845}, "bond_order": 0.76, "relaxed_force_constant_N_per_m": 386, "ligand's_intrinsic_charge_e": -0.4}, {"ligand": "Cl", "count": 1, "distances_Å": {"Mo–Cl": 2.26}, "bond_order": 1.01, "relaxed_force_constant_N_per_m": 230, "ligand's_intrinsic_charge_e": -0.21}, {"ligand": "Cl", "count": 4, "distances_Å": {"Mo–Cl": 2.274}, "bond_order": 0.94, "relaxed_force_constant_N_per_m": 212, "ligand's_intrinsic_charge_e": -0.21}], "angles_degrees": {"Cl–Mo–Cl": [90, 91, 92, 177], "Cl–Mo–F": [88, 89, 180]}, "centre's_charge_e": {"intrinsic": 1.45, "Bader": 2.5}, "dipole_moment_D": 0.87, "highest_filled_level_eV": -9.15, "orbital_gap_eV": 3.24, "zero_point_energy_kJ_per_mol": 23.9, "entropy_at_298_K_J_per_mol_K": 416, "strongest_harmonic_infrared_bands_[cm⁻¹,km/mol]": [[182, 44], [352, 34], [400, 478], [410, 42], [654, 169]], "atoms_Å": "Mo 0.000 0.000 0.000; F -0.523 -0.135 1.764; Cl 0.643 0.167 -2.160; Cl 0.359 -2.246 -0.002; Cl 2.130 0.337 0.723; Cl -2.164 -0.345 -0.609; Cl -0.391 2.237 0.117"}}, {"species": "MoCl5", "name": "molybdenum pentachloride", "formula": "Cl5Mo", "spin": "doublet", "⟨S²⟩_in_ωB97M-V": 0.757, "starts_relaxed": {"by the learned potential": 16, "by DFT, until clearly higher": 6}, "in_PBE0-D3(BJ)": {"bonds_to_the_centre": [{"ligand": "Cl", "count": 2, "distances_Å": {"Mo–Cl": 2.229}, "bond_order": 1.02, "relaxed_force_constant_N_per_m": 234, "ligand's_intrinsic_charge_e": -0.21}, {"ligand": "Cl", "count": 2, "distances_Å": {"Mo–Cl": 2.291}, "bond_order": 0.89, "relaxed_force_constant_N_per_m": 210, "ligand's_intrinsic_charge_e": -0.31}, {"ligand": "Cl", "count": 1, "distances_Å": {"Mo–Cl": 2.205}, "bond_order": 1.07, "relaxed_force_constant_N_per_m": 226, "ligand's_intrinsic_charge_e": -0.17}], "angles_degrees": {"Cl–Mo–Cl": [89, 93, 119, 121, 174]}, "centre's_charge_e": {"intrinsic": 1.2, "Bader": 2.09}, "centre's_intrinsic_spin_population": 0.89, "dipole_moment_D": 0.82, "highest_filled_level_eV": -7.73, "orbital_gap_eV": 2.44, "zero_point_energy_kJ_per_mol": 17.7, "entropy_at_298_K_J_per_mol_K": 401, "strongest_harmonic_infrared_bands_[cm⁻¹,km/mol]": [[151, 13], [180, 4], [396, 198], [429, 148], [452, 115]], "atoms_Å": "Mo 0.000 0.000 0.000; Cl -1.721 0.029 -1.417; Cl -1.262 -1.284 1.418; Cl 0.102 1.559 1.590; Cl 1.571 -1.539 -0.168; Cl 1.106 1.438 -1.401"}}, {"species": "F", "name": "fluorine atom", "formula": "F", "smiles": "[F]", "spin": "doublet", "⟨S²⟩_in_ωB97M-V": 0.752}], "run_times": ["search over shapes, conformers and spins, with the learned potential OrbMol-v2, 2 runs (6 to 7 atoms): 19 to 22 s each on 4 vCPUs (AMD EPYC).", "PBE0-D3(BJ) relaxations and vibrations, in our DFT code, 3 runs (1 to 7 atoms): 4 to 1,957 s each on 4 vCPUs (AMD EPYC).", "single points in four functionals, with PBE0's charges and bond orders, in our DFT code, 3 runs (1 to 7 atoms): 3 to 221 s each on 4 vCPUs (AMD EPYC).", "PBE0 single points without and with spin–orbit coupling, in our DFT code, 3 runs (2 to 7 atoms): 3 to 94 s each on 4 vCPUs (AMD EPYC).", "CCSD(T) in a triple-zeta basis, and MP2 in a quadruple-zeta one, in our DFT code, 2 runs (6 to 7 atoms): 129 to 484 s each on 16 vCPUs (AMD EPYC).", "CCSD(T) in a triple-zeta basis, and MP2 in a quadruple-zeta one, in our DFT code (1 atoms): 4 s on 4 vCPUs (AMD EPYC).", "PBE0-D3(BJ) single points of the two unrelaxed fragments, in our DFT code (6 atoms): 29 s on 4 vCPUs (AMD EPYC)."]}